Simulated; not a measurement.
{"formula": "Ba2CaAuO6", "space_group": "Fm-3m", "property": "Mössbauer parameters", "of": {"nucleus": "197Au"}, "method": {"name": "r²SCAN", "program": "dft", "known_error": "In our tests on ten salts, and no alloy, its splittings missed the measured ones by 0.4 mm/s on average, and by as much where they were small."}, "notes": ["The parameters are for atoms at rest. They are calculated with harder PAW data than usual. Velocities are for the γ ray of 77.3 keV.", "The hyperfine field rests on the calculated magnetic order, leaves out its orbital and dipolar parts, which can be as large, and isn't given as a value. It has hardly been tested at this nucleus, and may be several times off.", "The values leave out spin–orbit coupling.", "The remaining notes are on the crystal's structure and ground state.", "Without a U, r²SCAN can turn an insulating oxide or halide with moments into a metal.", "r²SCAN can give a metal moments that are too large, or that the real one lacks, and can choose the wrong order."], "values": {"sites": {"Au": {"isomer_shift_mm_per_s": null, "quadrupole_splitting_mm_per_s": 0, "contact_hyperfine_field_T": null}}}, "structure": {"cell": {"a": 8.414}, "sites": [["Ba", "8c", 0.25, 0.25, 0.25], ["Ca", "4a", 0, 0, 0], ["Au", "4b", 0.5, 0.5, 0.5], ["O", "24e", 0.2656, 0, 0]], "relaxed_in": "r²SCAN", "starting_structure": "a calculated one from the Alexandria database"}, "ground_state": {"method": "r²SCAN", "program": "dft", "energy_above_hull_meV_per_atom": 75, "magnetic_order": "ferromagnetic"}, "notes_on_the_results": {"notes": ["At Au the isomer shift comes out as +2.38 mm/s.", "At Au the calculation gives a contact hyperfine field of −24.0 T, counted as positive along the crystal's net spin moment.", "By Löwdin's projections, Au's d orbitals hold 8.45 electrons. These counts move charge from anions to cations, so they compare only between sites with like neighbours, and to about 0.03 electron.", "The isomer shift is against a source in Pt, from the density at the nucleus by a straight line that is fitted to the measured shifts of 12 sites. It misses those by nearly a fifth of their range, so the shift isn't given as a value."]}, "run_times": {"this_property": ["r²SCAN single point with electric field gradients, 2 runs (10 atoms, spin-polarised, 800 eV cutoff): 32 s (14×14×14 k-mesh) and 41 s (11×11×11 k-mesh) on 16 vCPUs.", "r²SCAN single point (10 atoms, 9×9×9 k-mesh, spin-polarised): 22 s on 4 vCPUs (Intel Xeon).", "Together these used 21 vCPU-minutes."]}}